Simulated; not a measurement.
{"material": "amorphous Ni₇₈Hf₂₂", "nominal_atomic_percent": {"Hf": 22.0, "Ni": 78.0}, "how_its_cells_were_made": "The learned potential PET-MAD-S 1.6 cooled 6 melts of about 100 atoms (starting temperature 1800 to 2000 K) at 15 to 44 K/ps, with its pressure corrected to DFT's, to 45% of their starting temperature, and then to 300 K in a few ps. VASP, in r²SCAN at one k-point, with collinear spin from a ferromagnetic start, then relaxed each glass's atoms and volume at 0 K. So fast a quench leaves more disorder than a real glass has, and the composition may really crystallise or unmix.", "cell": "Number 3 of 5. One cell's values scatter about the glass's.", "atoms_in_the_cell": {"Hf": 22, "Ni": 78}, "structure": {"method": "A learned potential's quench, relaxed in r²SCAN by VASP.", "cubic_cell_side_angstrom": 10.821, "positions_angstrom": {"Hf": [[0.58, 6.61, 4.74], [2.56, 10.3, 1.04], [8.01, 8.95, 10.71], [4.26, 10.16, 8.94], [5.27, 7.33, 4.64], [5.39, 6.36, 0.88], [0.52, 7.95, 7.68], [6.52, 4.44, 4.97], [3.13, 4.11, 7.88], [9.61, 7.55, 2.36], [7.37, 6.32, 8.82], [1.05, 0.51, 7.59], [7.42, 2.62, 8.97], [3.11, 3.95, 1.79], [10.01, 2.78, 0.2], [10.2, 3.47, 7.04], [7.14, 9.72, 6.29], [4.09, 2.42, 4.82], [1.11, 7.16, 0.04], [6.42, 0.14, 1.99], [10.75, 1.26, 4.54], [8.92, 4.34, 2.71]], "Ni": [[3.98, 0.18, 3.22], [3.34, 9.05, 4.67], [5.42, 4.65, 9.16], [7.37, 6.95, 6.13], [0.81, 5.46, 8.83], [3.45, 8.07, 10.77], [7.72, 4.46, 7.15], [9.67, 7.1, 9.76], [6.45, 4.29, 2.15], [2.2, 1.77, 3.16], [8.58, 1.38, 6.67], [10.68, 9.36, 0.69], [5.46, 3.24, 7.05], [1.77, 2.02, 0.76], [3.3, 5.66, 10.14], [9.36, 4.59, 9.19], [9.05, 1.75, 2.51], [5.35, 9.3, 0.33], [8.68, 8.34, 7.88], [5.37, 3.45, 0.28], [7.63, 4.44, 0.02], [6.96, 2.34, 3.39], [0.14, 0.57, 1.93], [9.77, 1.5, 8.75], [6.45, 9.01, 8.75], [1.34, 5.14, 6.49], [2.79, 7.16, 6.21], [8.81, 10.06, 2.18], [3.85, 5.02, 5.58], [1.73, 2.73, 5.97], [3.58, 1.47, 7.25], [6.68, 8.34, 2.14], [5.34, 5.9, 7.12], [7.89, 6.54, 0.91], [2.23, 4.32, 4.08], [5.75, 9.71, 4.03], [4.92, 8.27, 6.98], [4.14, 8.55, 2.38], [8.22, 0.32, 4.35], [2.4, 0.42, 5.33], [2.79, 9.45, 7.02], [8.97, 5.47, 5.1], [0.72, 5.58, 2.39], [2.82, 7.38, 8.53], [9.82, 10.18, 6.49], [1.64, 10.22, 3.38], [2.63, 1.11, 9.55], [4.39, 1.14, 0.46], [7.9, 8.66, 4.1], [8.65, 2.9, 4.92], [1.02, 9.13, 5.49], [8.9, 0.53, 0.15], [1.78, 9.43, 9.48], [3.21, 3.3, 10.2], [4.69, 10.64, 5.91], [2.96, 6.47, 1.63], [6.49, 0.4, 10.15], [0.48, 0.56, 10.28], [4.92, 2.32, 2.41], [0.02, 4.0, 4.6], [6.48, 1.58, 5.5], [1.0, 2.88, 9.11], [9.93, 5.38, 0.58], [4.85, 2.13, 9.15], [9.69, 6.09, 7.31], [2.93, 6.69, 3.87], [8.16, 10.69, 8.51], [5.05, 7.17, 9.24], [1.26, 4.47, 0.18], [7.32, 2.31, 0.92], [10.21, 9.56, 3.94], [7.31, 6.34, 3.36], [9.52, 7.92, 5.63], [6.06, 0.79, 7.67], [10.16, 9.68, 9.18], [0.46, 3.18, 2.4], [4.66, 5.11, 3.33], [1.37, 8.07, 2.59]]}}, "density": {"method": "The volume that VASP's r²SCAN gave after the learned potential's quench.", "known_error": "Against 31 measured amorphous metals it was 3% high on average, and its root-mean-square error in a change was 9%.", "g_per_cm3": 11.1}}